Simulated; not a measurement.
{"formula": "SmTl", "space_group": "P4/mmm", "property": "plasma frequency and Fermi velocity", "method": {"name": "r²SCAN", "program": "Our DFT code and BoltzTraP2 26.3.1", "known_error": "In our tests on 28 metals, its plasma frequencies missed the measured ones by 13% in the median and were mostly too high, most of all in the magnets Fe and FeSn, at 1.7 and 2.6 times the measured."}, "notes": ["BoltzTraP2 interpolated the bands from 440 irreducible k-points. The sums over the Fermi surface are at 300 K, without spin–orbit coupling. The plasma frequency is Drude's, unscreened. All electrons are taken to have one mean free path λ, which isn't calculated. Correlations that make electrons heavier are left out.", "These are the figures of the magnetic order that is given, and can change much with that order.", "The remaining notes are on the crystal's structure and ground state.", "Sm is calculated as trivalent, with its 4f electrons held in the core, so their moment and levels are left out. Its PAW file is pslibrary's, regenerated with an added f projector that was set by agreement with VASP.", "The ground state's values with spin–orbit coupling are our DFT code's without it, plus the changes that VASP finds in r²SCAN, since our DFT code can't add it with our PAW files that hold 4f electrons in the core."], "caution": "The crystal's structure or ground state is in some doubt; see the notes after the results.", "values": {"plasma_frequency_eV": 4.13, "rms_fermi_velocity_1e5_m_per_s": 5.67, "resistivity_times_mean_free_path_1e-16_ohm_m2": 20.1, "lowest_plasma_frequency_eV": 3.38, "highest_plasma_frequency_eV": 4.46, "resistivity_times_mean_free_path_along_best_axis_1e-16_ohm_m2": 17.5, "resistivity_times_mean_free_path_along_worst_axis_1e-16_ohm_m2": 28.4}, "structure": {"cell": {"a": 3.592, "c": 4.356}, "sites": [["Sm", "1a", 0, 0, 0], ["Tl", "1d", 0.5, 0.5, 0.5]], "relaxed_in": "r²SCAN", "starting_structure": "a measured one from the Crystallography Open Database"}, "ground_state": {"method": "r²SCAN", "program": "our DFT code", "energy_above_hull_meV_per_atom": 0, "magnetic_order_without_4f_moments": "antiferromagnetic", "kind_of_order_is_decided_in_this_method": false}, "notes_on_the_results": {"notes": ["The plasma frequency is 4.46 eV in the ab plane and 3.38 along c, with a root mean square of 4.13. On their own k-mesh, these sums have 0.57 states per eV and atom at the Fermi level.", "The resistivity times λ is 17.5 × 10⁻¹⁶ Ω m² in the ab plane and 28.4 along c, with a harmonic mean of 20.1.", "The remaining notes are on the crystal's structure and ground state.", "The magnetic order is undecided, since the lowest states are too close to rank with confidence. DFT often gives a metal weak moments, outside its 4f shells, that the real one lacks, so this one's may not be real."]}, "run_times": {"this_property": ["Our DFT code, r²SCAN single point with band energies, 5 runs (4 atoms, 1,936 k-points, spin-polarised): from 9 s (bands at 75 k-points) to 25 s (bands at 320 k-points) on 16 vCPUs (AMD EPYC), summing to 74 s.", "BoltzTraP2, band interpolation and Boltzmann transport, 3 runs (4 atoms, 10 bands): from 20 s (75 irreducible k-points) to 30 s (180 irreducible k-points) on 4 vCPUs (AMD EPYC), summing to 74 s.", "Together these used 25 vCPU-minutes."]}}